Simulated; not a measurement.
{"formula": "PdNb2O6", "space_group": "C2/c", "property": "spin–orbit splittings at the band edges", "method": {"name": "r²SCAN with spin–orbit coupling", "program": "dft", "known_error": "In our tests on 11 semiconductors with no atom heavier than tellurium, r²SCAN's split-off energies were typically 5% under the measured ones (in Carrier and Wei, arXiv:cond-mat/0403409), while its gaps are usually too narrow, and its spin splittings have had only one test against measurement (Sakano et al., arXiv:1205.3005)."}, "notes": ["The bands, and so the gap, were made self-consistent with spin–orbit coupling, with no atom moved.", "The crystal has an inversion, which with time reversal keeps every level twofold, so no band's spins are split.", "Coordinates of k are in the reciprocal axes of the conventional cell.", "The remaining notes are on the crystal's structure and ground state.", "In our tests on compounds of Rh, Ir, Pd, Pt or Au with oxygen or a halogen, the gap in r²SCAN was typically 30 to 50% narrower than HSE06's, which may itself be too wide."], "values": {"r²SCAN_gap_without_the_coupling_eV": 1.25, "r²SCAN_gap_with_the_coupling_eV": 1.24, "valence_top_at": "near k = (0.67, 0.44, −0.15)", "conduction_bottom_at": "near k = (1, 0, −0.46)", "valence_spin_splitting_meV": 0, "valence_spin_splitting_coefficient_α_eV_Å": 0, "conduction_spin_splitting_meV": 0, "conduction_spin_splitting_coefficient_α_eV_Å": 0}, "structure": {"cell": {"a": 17.604, "b": 4.683, "c": 5.786, "beta": 99.63}, "sites": [["Pd", "4e", 0, -0.0001, 0.25], ["Nb", "8f", 0.1712, 0.2503, 0.1371], ["O", "8f", 0.0797, 0.0278, 0.0387], ["O", "8f", 0.1405, 0.487, 0.3521], ["O", "8f", 0.2243, 0.0362, 0.8543]], "relaxed_in": "r²SCAN", "starting_structure": "a calculated one from the Open Quantum Materials Database"}, "ground_state": {"method": "r²SCAN", "program": "dft", "energy_above_hull_meV_per_atom": 67, "magnetic_order": "none"}, "notes_on_the_results": {"notes": ["Without the coupling, neither edge is a threefold level that lies clear of the other bands, so no split-off energy is given."]}, "run_times": {"this_property": ["r²SCAN+SOC single point with band energies (18 atoms, 36 k-points, with a search for the band edges over many further k-points): 17 s on 16 vCPUs (AMD EPYC)."]}}